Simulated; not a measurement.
{"kind": "a ferroelectric domain wall in a random alloy", "material": "Zn₀.₆₆₇Mg₀.₃₃₃O", "phase": "wurtzite (P6₃mc), whose non-polar parent has flat hexagonal layers. That phase is assumed, and needn't be the stable one, nor switch in practice", "condition": "on its own relaxed lattice", "wall": "180° wall on (21-30), an IDB* with a kink every 2½ cells, whose step moves those kinks", "method": "Plane-wave PAW DFT at 0 K, with no applied field and no zero-point energy, in the DFT code, whose builds are named with the runs below. The main method is r²SCAN+rVV10, on whose forces the structures were relaxed. The periodic cell has 216 sites and two walls, and is 29 Å long. It holds one random arrangement (number 1), with the guests spread evenly over the planes, and its lattice is the single domain's, relaxed in the host's shape. The wall's energy is the mean of four walls, from two cells in which the domains have changed places, so that the alloy's local preference for either domain cancels. One wall was then put at four places, 1.1 Å apart, which climbing elastic bands join. The learned potential PET-MAD proposed starts and steps. It relaxed 6 shaken copies of each single domain, 11 of each place of the wall and several starting paths for each band, and DFT tried the lowest. A copy of a single domain in which a row had reversed wasn't counted, though in a rich alloy one can be lower. The values in r²SCAN, PBEsol, LDA and HSE06 are single points on the main method's structures, stretched as each one's lattice of the pure host is, which tend to agree better than separate relaxations would. In a rich alloy the pure host's stretch leaves the other methods under stress. The DFT code's energies are on a shifted 2×2×1 k-mesh, at a cutoff of 540 eV (510 in HSE06). Its search for lower electronic states was on for each of those points, which were closed shells, without spin. Each step reverses only two columns, so its barrier goes by the few cations in those, and no mean is given.", "numerical_checks": "One arrangement in a small cell is only a sample. Along one series of AlScN the wall's energy strayed from a smooth trend by up to about 20%. Barriers hold only for the cell that is named, since in AlN eight lone defects' effects on one changed by 100% of their mean size, on average, in a cell of twice the area.", "series": ["The 180° wall on (21-30), an IDB* with a kink every 2½ cells, whose step moves those kinks, in ZnO alloyed with Mg, in arrangement 1, changing the share of its Zn that is replaced", "The 180° wall on (21-30), an IDB* with a kink every 2½ cells, whose step moves those kinks, in ZnO with about 33% of its Zn replaced, in arrangement 1, changing the guests"], "lab_check": "No measured barrier or binding energy was found, nor any directly measured wall energy, so those are unchecked. The main method met five of six marks on walls' structure and gap, which were set beforehand. At GaN's (10-10) wall one domain's Ga layers lie 7.5 pm along c from the other's N layers, against a measured 8 ± 1 (7% less), and the wall expands by 4.7 pm, against 0 ± 4, which is the miss (1.7% of the planes' spacing; Labat et al., doi:10.1021/acsnano.5b03857). That plane is lower than (11-20), as is seen. The gap there is unchanged within 0.4%, where luminescence suggests a fall of 0.55% (arXiv:1607.04036). That met its mark only barely, so small changes of a gap shouldn't be trusted. In GaN with 31% Sc, the steps between facing columns are 2% larger for the metals, and 15% smaller for N, than those imaged in a film that its authors modelled at that share (arXiv:2312.08645).", "wall_energy_mJ_per_m2": {"r²SCAN+rVV10": 190, "r²SCAN": 174, "PBEsol": 169, "LDA": 193, "HSE06": 154}, "agreement": "The methods agree on the sign of the wall's energy, and span 20% of the largest value.", "frame": "The wall lies in the xy plane, with the domain A above it and B below, and a step moves it upwards, so that B grows. From the non-polar parent, A's cations are shifted against its anions towards +x, and B's towards −x, and at a 90° wall both towards +z as well. A row is a line of atoms along x.", "steps": [{"band": 1, "cations_in_the_rows_that_reverse": {"Zn": 2, "Mg": 2}, "barrier_upwards_and_downwards_eV": {"r²SCAN+rVV10": [0.414, 0.408], "r²SCAN": [0.411, 0.405], "PBEsol": [0.391, 0.38], "LDA": [0.424, 0.414], "HSE06": [0.41, 0.406]}}, {"band": 2, "cations_in_the_rows_that_reverse": {"Zn": 2, "Mg": 2}, "barrier_upwards_and_downwards_eV": {"r²SCAN+rVV10": [0.422, 0.404], "r²SCAN": [0.421, 0.402], "PBEsol": [0.392, 0.379], "LDA": [0.422, 0.413], "HSE06": [0.425, 0.408]}}, {"band": 3, "cations_in_the_rows_that_reverse": {"Zn": 3, "Mg": 1}, "barrier_upwards_and_downwards_eV": {"r²SCAN+rVV10": [0.421, 0.417], "r²SCAN": [0.421, 0.418], "PBEsol": [0.41, 0.407], "LDA": [0.45, 0.447], "HSE06": [0.43, 0.428]}}], "in_r²SCAN+rVV10": {"lattice_Å": {"a": 3.239, "c": 5.157}, "shift_between_the_domains_as_a_share_of_the_pure_host's": 0.964, "wall's_area_in_the_cell_Å2": 88.4, "pure_host's_wall_energy_mJ_per_m2": 209, "bonds_and_charges": {"about": "An ion's neighbours are the counter-ions within 1.27 times the mean of its three shortest bonds.", "in_a_single_domain": {"Zn": {"ions_by_number_of_neighbours": {"4": 72}, "shortest_mean_longest_bond_Å": [1.957, 1.971, 1.991], "least_and_most_Bader_charge": [1.27, 1.29]}, "O": {"least_and_most_Bader_charge": [-1.61, -1.29]}, "Mg": {"ions_by_number_of_neighbours": {"4": 36}, "shortest_mean_longest_bond_Å": [1.95, 1.96, 1.975], "least_and_most_Bader_charge": [1.73, 1.74]}}, "within_2.9_Å_of_the_walls": {"Zn": {"ions_by_number_of_neighbours": {"4": 31}, "shortest_mean_longest_bond_Å": [1.928, 1.971, 2.047], "least_and_most_Bader_charge": [1.27, 1.29]}, "O": {"least_and_most_Bader_charge": [-1.61, -1.29]}, "Mg": {"ions_by_number_of_neighbours": {"4": 17}, "shortest_mean_longest_bond_Å": [1.931, 1.958, 2.004], "least_and_most_Bader_charge": [1.73, 1.74]}}}}, "gap_on_the_k-mesh,_which_misses_Γ,_in_a_single_domain_and_with_the_walls_eV": {"r²SCAN+rVV10": [2.75, 2.76], "HSE06": [3.98, 3.98]}, "structure_in_r²SCAN+rVV10": {"about": "The atoms within 2.9 Å of the plane where the domains were joined, in Å.", "cell": [[10.314, 0.0, 0.0], [0.0, 8.569, 0.0], [-0.011, 3.057, 28.763]], "atoms": ["Zn -0.333 2.454 -2.849", "O 2.862 2.459 -2.875", "Mg 4.831 2.469 -2.871", "O 7.998 2.461 -2.867", "Zn 2.247 4.289 -2.484", "O 0.263 4.292 -2.513", "Zn 7.381 4.298 -2.518", "O 5.411 4.296 -2.498", "Zn -0.357 7.959 -1.803", "O 2.871 7.949 -1.804", "Mg 4.836 7.984 -1.779", "O 7.977 7.957 -1.801", "Zn 2.285 1.207 -1.491", "O 0.249 1.213 -1.466", "Zn 7.412 1.232 -1.476", "O 5.385 1.246 -1.467", "Zn -0.311 4.921 -0.762", "O 2.849 4.923 -0.739", "Mg 4.852 4.927 -0.738", "O 7.963 4.900 -0.747", "Mg 2.261 6.742 -0.400", "O 0.263 6.739 -0.399", "Zn 7.418 6.723 -0.388", "O 5.382 6.749 -0.381", "Zn 0.317 1.824 0.397", "O 2.354 1.823 0.381", "Mg 5.456 1.847 0.393", "O 7.450 1.823 0.403", "Mg 2.874 3.651 0.757", "O -0.226 3.658 0.744", "Zn 8.051 3.622 0.747", "O 4.874 3.656 0.749", "Zn 0.302 7.368 1.473", "O 2.335 7.334 1.465", "Zn 5.457 7.339 1.494", "O 7.489 7.352 1.464", "Zn 2.917 0.589 1.799", "O -0.287 0.625 1.814", "Mg 8.067 0.605 1.783", "O 4.902 0.613 1.804", "Mg 0.317 4.290 2.507", "O 2.281 4.296 2.500", "Zn 5.502 4.278 2.484", "O 7.485 4.278 2.503", "Mg 2.902 6.119 2.874", "O -0.250 6.124 2.870", "Zn 8.082 6.122 2.842", "O 4.869 6.101 2.876"]}, "run_times": ["r²SCAN+rVV10 relaxation of the unit cell, with starts or steps proposed by the learned potential PET-MAD, and its Berry phases (4 atoms): 22 s on 8 vCPUs (AMD EPYC).", "r²SCAN+rVV10 relaxations and elastic bands of a clean wall in the DFT code, with starts or steps proposed by the learned potential PET-MAD (108 atoms): 1,025 s on 8 vCPUs (AMD EPYC).", "r²SCAN+rVV10 single points, with a search for lower electronic states (108 atoms): 145 s on 8 vCPUs (AMD EPYC).", "r²SCAN+rVV10 relaxations of the alloy's two single domains, in the DFT code, with starts or steps proposed by the learned potential PET-MAD (216 atoms): 655 s on 16 vCPUs (AMD EPYC 9755).", "r²SCAN+rVV10 relaxations of the alloy with the wall at one place, in the DFT code, with starts or steps proposed by the learned potential PET-MAD, 5 runs (216 atoms): 243 to 548 s each on 16 vCPUs (AMD EPYC, AMD EPYC 9755, Intel Xeon 6975P-C).", "r²SCAN+rVV10 elastic bands of one step of the wall, in the DFT code, with starts or steps proposed by the learned potential PET-MAD, 3 runs (216 atoms): 1,711 to 3,085 s each on 16 vCPUs (Intel Xeon, Intel Xeon 6975P-C).", "r²SCAN+rVV10 single points, with a search for lower electronic states (216 atoms): 689 s on 16 vCPUs (AMD EPYC).", "r²SCAN relaxation of the unit cell, with starts or steps proposed by the learned potential PET-MAD, and its Berry phases (4 atoms): 23 s on 8 vCPUs (AMD EPYC).", "r²SCAN single points, with a search for lower electronic states (216 atoms): 683 s on 16 vCPUs (AMD EPYC).", "PBEsol relaxation of the unit cell, with starts or steps proposed by the learned potential PET-MAD, and its Berry phases (4 atoms): 19 s on 8 vCPUs (AMD EPYC).", "PBEsol single points, with a search for lower electronic states (216 atoms): 726 s on 16 vCPUs (Intel Xeon).", "LDA relaxation of the unit cell, with starts or steps proposed by the learned potential PET-MAD, and its Berry phases (4 atoms): 22 s on 8 vCPUs (AMD EPYC).", "LDA single points, with a search for lower electronic states (216 atoms): 869 s on 16 vCPUs (Intel Xeon Platinum 8488C).", "HSE06 relaxation of the unit cell, with starts or steps proposed by the learned potential PET-MAD (4 atoms): 25 s on 8 vCPUs (AMD EPYC).", "HSE06 single points, with a search for lower electronic states (216 atoms): 12,976 s on 32 vCPUs (Intel Xeon)."]}